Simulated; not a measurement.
{"formula": "Rb3K2InCl6", "space_group": "C2/m", "property": "orbital make-up of the electronic states", "method": {"name": "r²SCAN+rVV10, with Löwdin's projections of the states", "program": "our DFT code", "known_error": "In our tests on 61 crystals, our DFT code and VASP agreed within 0.05 eV on a centre and 1 point on a share nine times in ten, but another choice of orbitals often changes a share by 10 to 60% of itself, and typically moves a centre by 0.1 eV, or by 0.3 for an early metal's d and 0.7 for a metal's p."}, "notes": ["Our DFT code projects the states on free atoms' orbitals, made orthogonal by Löwdin's method, and our own script averages over energy, so counts and shares are approximate.", "A shell's centre is the mean energy of the middle 80% of its filled states, over all its element's atoms, and its marks are the means around their 10% and 90% points. Its count includes its share of the bonds, so a formally empty shell has one too.", "Energies are from the valence-band top, and states are counted down to −17 eV. A shell may have gaps between its marks, so its centre is a mean and needn't be a level. Weight in a distant band can pull a mark far out, and the centre too.", "The shares of the highest filled and the lowest empty state are means over any states that are degenerate with them. Those within 0.3 eV can differ, since a flatter band nearby can outweigh that state.", "The rest of the states lies in shells that aren't named, such as most elements' outer s, or in no orbital, as between the atoms. Most metals' empty p shells aren't projected on, so their neighbours' counts and shares take in part of that weight.", "These states are calculated without spin–orbit coupling, which would split In 5p and Rb 4p.", "The remaining notes are on the crystal's structure and ground state.", "The gap of a halide in r²SCAN+rVV10 is typically 25 to 35% too narrow, by our tests."], "values": {"filled_shells": {"Rb 4p": {"electrons_per_atom": 6.0, "centre_eV": -9.88, "lower_mark_eV": -10.0, "upper_mark_eV": -9.8}, "K 3p": {"electrons_per_atom": 6.0, "centre_eV": -12.5, "lower_mark_eV": -12.6, "upper_mark_eV": -12.4}, "In 5s": {"electrons_per_atom": 1.9, "centre_eV": -1.97, "lower_mark_eV": -3.9, "upper_mark_eV": -0.1}, "In 5p": {"electrons_per_atom": 0.8, "centre_eV": null, "lower_mark_eV": null, "upper_mark_eV": -2.3}, "Cl 3p": {"electrons_per_atom": 5.7, "centre_eV": -2.14, "lower_mark_eV": -2.7, "upper_mark_eV": -1.8}}, "shares_within_0.3_eV_of_the_valence_band_top_percent": {"In 5s": 48, "Cl 3p": 47, "the rest": 4}, "shares_within_0.3_eV_of_the_conduction_band_bottom_percent": {"In 5p": 65, "Cl 3p": 6, "the rest": 29}, "shares_of_the_highest_filled_state_percent": {"In 5s": 51, "Cl 3p": 47, "the rest": 2}, "shares_of_the_lowest_empty_state_percent": {"In 5p": 63, "Cl 3p": 5, "the rest": 32}}, "structure": {"cell": {"a": 19.704, "b": 4.529, "c": 9.066, "beta": 102.84}, "sites": [["Rb", "2a", 0, 0, 0], ["Rb", "4i", 0.3355, 0, 0.6645], ["K", "4i", 0.3323, 0, 0.1643], ["In", "2c", 0, 0, 0.5], ["Cl", "4i", 0.166, 0, 0.5947], ["Cl", "4i", 0.1692, 0, 0.078], ["Cl", "4i", 0.4952, 0, 0.2517]], "relaxed_in": "r²SCAN+rVV10", "starting_structure": "a calculated one from the Alexandria database"}, "ground_state": {"method": "r²SCAN+rVV10", "program": "our DFT code", "energy_above_hull_meV_per_atom": 39, "magnetic_order": "none"}, "notes_on_the_results": {"notes": ["Part of In 5p lies far down, among the s bands, which pull its lower mark down to −14.5 eV, and can pull its centre too, which comes out at −4.47 eV, so neither is given as a value.", "The highest energy at which Rb 4p holds most of the states is −9.75 eV, and the next band begins 5.75 eV above that. The highest energy at which K 3p holds most of the states is −12.40 eV, and the next band begins 2.40 eV above that."]}, "run_times": {"this_property": ["Our DFT code, r²SCAN+rVV10 single point with density of states (12 atoms, 108 k-points, 1,183-point k-mesh for the density of states): 71 s on 16 vCPUs (Intel Xeon)."]}}